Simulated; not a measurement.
{"formula": "Ra2NiNpO6", "space_group": "Fm-3m", "property": "magnetic ground state among collinear orders", "method": {"name": "r²SCAN+U (U = 2.4 eV on Ni and 1 eV on Np)", "program": "dft", "known_error": "On oxides and halides with a U in our tests, it told rightly whether a magnet has a net moment or is an antiferromagnet in 158 of 184, missed measured ordered moments by 0.3 μB on average, and gave an order to 10 of 11 that really have none."}, "notes": ["The moments are spins alone, and a site's is that within a sphere whose radius is about 0.4 of its atom's shortest bond.", "The values with spin–orbit coupling rest on a further run, with no atom moved and the spins started along c. All the others leave it out. A small change in an actinide's spin doesn't show that the coupling matters little.", "Nearly all the compounds of Ra from which the hull is built are copies of like elements' compounds, so a missing competing phase is likelier than usual.", "The moments on neptunium are the spins alone, without the orbital moment, which opposes the spin and is usually as large or larger. The real moments on neptunium, and their order, may be quite different, or they may vanish.", "In our tests on oxides, the gap in r²SCAN with a U missed measured ones by 0.5 eV on average, and was about as often too wide as too narrow.", "With spin–orbit coupling a gap in r²SCAN+U is usually too narrow, so it needn't be nearer the real one than the gap without."], "caution": "Some of these results are doubtful; see the notes after them.", "values": {"magnetic_order": "ferromagnetic", "kind_of_order_is_decided_in_this_method": true, "net_moment_μB_per_formula_unit": 3.0, "magnetisation_T": 0.23, "site_moments_μB": {"Ni": 1.67, "Np": 1.2}, "with_spin_orbit": {"sizes_of_spin_moments_μB": {"Ni": 1.68, "Np": 1.12}, "net_spin_moment_μB_per_formula_unit": 2.94}, "without_it_on_the_same_k_points": {"sizes_of_spin_moments_μB": {"Ni": 1.67, "Np": 1.2}, "net_spin_moment_μB_per_formula_unit": 3.0}, "list_of_orders": [{"order": "parallel spins", "energy_meV_per_magnetic_atom": 0}, {"order": "spins opposed in 1/6 of the Ni–Np pairs at 4.21 Å", "energy_meV_per_magnetic_atom": 14.4}, {"order": "spins opposed in 1/3 of the Ni–Np pairs at 4.21 Å", "energy_meV_per_magnetic_atom": 26}, {"order": "spins opposed in half of the Ni–Np pairs at 4.21 Å", "energy_meV_per_magnetic_atom": 44}, {"order": "Ni opposed to Np (spins opposed in all of the Ni–Np pairs at 4.21 Å) (0.9 μB on Np)", "energy_meV_per_magnetic_atom": 82}]}, "structure": {"cell": {"a": 8.423}, "sites": [["Ra", "8c", 0.25, 0.25, 0.25], ["Ni", "4a", 0, 0, 0], ["Np", "4b", 0.5, 0.5, 0.5], ["O", "24e", 0.2532, 0, 0]], "relaxed_in": "r²SCAN+U (U = 2.4 eV on Ni and 1 eV on Np)", "starting_structure": "a guess, made by putting other elements into another crystal's structure, with its cell estimated from like compounds, by learned potentials and a fit to DFT's volumes"}, "ground_state": {"method": "r²SCAN+U", "program": "dft", "energy_above_hull_meV_per_atom": 0}, "notes_on_the_results": {"notes": ["By their coarse meshes of k-points, the list's energies can be several meV off.", "The pairs that O bridges at over 140° are Ni–O–Np at 4.21 Å (180°).", "This is the lowest state found from seven collinear starts. The list's distances and energies, per Ni or Np atom, are from rougher runs with fewer k-points, on the structure relaxed from parallel spins. With the two compared states relaxed and with the full k-points, the best other state of short period (spins opposed in 1/3 of the pairs at 4.21 Å) lies 26 meV per Ni or Np atom higher. An order that turns over less often, as with two layers up and two down, or unevenly, as with one spin in four, lies closer to parallel spins, at +14.4 meV per Ni or Np atom in the rougher runs, but isn't counted as the best other state. The list leaves out further states, from +53 up.", "The electrons with a U may settle in several states, and this is the lowest that a search found in this cell."]}}